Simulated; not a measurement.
{"formula": "ScZrPd2", "space_group": "Cmcm", "property": "plasma frequency and Fermi velocity", "method": {"name": "r²SCAN", "program": "The DFT code and BoltzTraP2 26.3.1", "known_error": "In our tests on 28 metals, its plasma frequencies missed the measured ones by 13% in the median and were mostly too high, most of all in the magnets Fe and FeSn, at 1.7 and 2.6 times the measured."}, "notes": ["BoltzTraP2 interpolated the bands from 654 irreducible k-points. The sums over the Fermi surface are at 300 K, without spin–orbit coupling. The plasma frequency is Drude's, unscreened. All electrons are taken to have one mean free path λ, which isn't calculated. Correlations that make electrons heavier are left out."], "structure": {"cell": {"a": 3.347, "b": 19.476, "c": 4.527}, "sites": [["Sc", "4c", 0, 0.0572, 0.25], ["Zr", "4c", 0, 0.8076, 0.25], ["Pd", "4c", 0, 0.4335, 0.25], ["Pd", "4c", 0, 0.6689, 0.25]], "relaxed_in": "r²SCAN", "starting_structure": "a calculated one from the Alexandria database"}, "values": {"plasma_frequency_eV": 3.81, "rms_fermi_velocity_1e5_m_per_s": 3.82, "resistivity_times_mean_free_path_1e-16_ohm_m2": 13.8, "lowest_plasma_frequency_eV": 2.93, "highest_plasma_frequency_eV": 4.53, "resistivity_times_mean_free_path_along_best_axis_1e-16_ohm_m2": 10.4, "resistivity_times_mean_free_path_along_worst_axis_1e-16_ohm_m2": 20.6}, "ground_state": {"method": "r²SCAN", "program": "dft", "energy_above_hull_meV_per_atom": 25, "magnetic_order": "none"}, "notes_on_the_results": {"notes": ["The plasma frequency is 4.53 eV along a, 3.79 along c and 2.93 along b, with a root mean square of 3.81. On their own k-mesh, these sums have 0.70 states per eV and atom at the Fermi level.", "The resistivity times λ is 10.4 × 10⁻¹⁶ Ω m² along a, 13.7 along c and 20.6 along b, with a harmonic mean of 13.8."]}, "run_times": {"this_property": ["r²SCAN single point with band energies (8 atoms, 384 k-points, bands at 108 k-points): 22 s on 4 vCPUs (AMD EPYC).", "r²SCAN single point with band energies, 4 runs (8 atoms, 384 k-points): from 12 s (bands at 265 k-points) to 19 s (bands at 654 k-points) on 16 vCPUs (AMD EPYC), summing to 60 s.", "BoltzTraP2, band interpolation and Boltzmann transport, 3 runs (8 atoms, 7 bands): from 4 s (108 irreducible k-points) to 7 s (654 irreducible k-points) on 4 vCPUs (AMD EPYC), summing to 15 s.", "Together these used 18 vCPU-minutes."]}}